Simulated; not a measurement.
{"formula": "Ti3Nb2Co2", "space_group": "C2/m", "property": "magnetocrystalline anisotropy and orbital moments", "method": {"name": "r²SCAN with spin–orbit coupling, in the projected form, by second variation, summed by tetrahedra", "program": "dft", "known_error": "On 20 ferromagnetic metals in our tests, given their measured structures and orders, it had the measured easy direction for 16 and the anisotropy constant within a factor of two for 10, but another order can reverse its sign. r²SCAN has no unique form for spins that can tilt. On 60 random magnets with small cells, in the DFT code but with smearing, older PAW data and coarser k-meshes, the spin–orbit part in its multicollinear form, which we trust less, differed from the projected form's by a median of 21%, and had the other sign for 6. In the projected form, second variation came within 10% of self-consistent runs for 56 of the 58 of those that had both."}, "notes": ["The anisotropy is for 0 K, and includes the dipolar energy. We haven't tested the orbital moments against measurements.", "An element's sites are numbered as they come in the structure.", "The remaining notes are on the crystal's structure and ground state.", "r²SCAN puts the magnetic metals Cr, Fe and Co too low in energy beside many of their compounds, so one that has been made can seem unstable, most of all where that element is among its competing phases.", "r²SCAN can give a metal moments that are too large, or that the real one lacks, and can choose the wrong order."], "caution": "The crystal's structure or ground state is in some doubt; see the notes after the results.", "values": {"anisotropy_constant_MJ_per_m3": 0.029, "anisotropy_energy_meV_per_magnetic_atom": 0.0096, "easy_axis": "[0.57 0 1]", "hard_axis": "b", "direction_is_clear_of_the_k_point_error": true, "orbital_moments_μB": {"spins along [0.57 0 1]": {"Ti1": -0.006, "Ti2": -0.005, "Nb": -0.004, "Co": 0.025}, "spins along [3 0 −2]": {"Ti1": -0.006, "Ti2": -0.006, "Nb": 0.0, "Co": 0.02}}}, "structure": {"cell": {"a": 10.418, "b": 2.942, "c": 7.779, "beta": 115.46}, "sites": [["Ti", "2a", 0, 0, 0], ["Ti", "4i", 0.1116, 0, 0.4444], ["Nb", "4i", 0.3468, 0, 0.1723], ["Co", "4i", 0.3331, 0, 0.7601]], "relaxed_in": "r²SCAN", "starting_structure": "a calculated one from the Alexandria database"}, "ground_state": {"method": "r²SCAN", "program": "dft", "energy_above_hull_meV_per_atom": 123, "magnetic_order": "ferromagnetic", "kind_of_order_is_decided_in_this_method": false}, "notes_on_the_results": {"notes": ["Spin–orbit coupling is added to the collinear state by second variation. In r²SCAN the spin moments within atomic spheres are Ti1 −0.13, Ti2 −0.09, Co 0.56 μB.", "The easiest direction is [0.57 0 1]. Spins along [3 0 −2] cost 0.0096 meV per magnetic atom more, and along b, the hardest, 0.0134. The barrier between the first two is K = 0.0287 MJ/m³, to within about 0.0038 from the k-points and how they are summed.", "In meV per magnetic atom, the energy along [3 0 −2] less that along [0.57 0 1] is made of +0.0109 from spin–orbit coupling in second variation with smearing, −0.0007 from removing the smearing and −0.0006 from the dipolar fields between the atoms (without a sample's shape). Half the change in each element's spin–orbit energy is Ti −0.0005, Nb −0.0004, Co +0.0118. That splits what two elements cause together equally between them, and would add up to the first part if second order were exact.", "Orbital moments are means over a site's atoms, projected on orthogonalised (Löwdin) atomic orbitals, in second variation, and positive where parallel to the atom's spin.", "The dipolar part is summed over the spin density of the run without spin–orbit coupling. It leaves out each atom's field on itself, taking an atom to be all the points that lie nearest to it. With touching spheres as the atoms, it would be −0.0005 meV per magnetic atom, in place of −0.0006.", "In its projected form, r²SCAN sees the spin density only along the direction that is being tested, so a tilt of the spins away from that direction has no exchange field.", "The finest k-mesh has 3,200 points. The directions' energies are summed on it by tetrahedra, which have no smearing but converge more slowly with the k-mesh. The density, the spin and orbital moments and the elements' shares have a Gaussian smearing of 0.1 eV. The PAW data and the cutoff, of 561 eV, are the defaults of the DFT code.", "The remaining notes are on the crystal's structure and ground state.", "The magnetic order is undecided, since the lowest states are too close to rank with confidence."]}, "run_times": {"this_property": ["r²SCAN single point (7 atoms, 400 k-points, spin-polarised): 45 s on 4 vCPUs (Intel Xeon).", "NumPy and SciPy, dipolar sum over the spin density: 4 s on 4 vCPUs (Intel Xeon).", "r²SCAN single point with force-theorem magnetic anisotropy, continued from the converged state (7 atoms, 400 k-points, 3,200-point k-mesh for the non-self-consistent bands, spin-polarised): 5.2 min on 4 vCPUs (Intel Xeon).", "Together these used 24 vCPU-minutes."]}}